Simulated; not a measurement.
{"formula": "LiTbSe2", "space_group": "R-3m", "property": "point defect", "of": {"defect": "Zr on Tb's site"}, "method": {"name": "HSE06 supercell at one k-point, with the atoms held where r²SCAN left them after a search in PBEsol, and corrected for its size", "program": "VASP 6.6.1, with our DFT code for the band gap and the permittivities, and pydefect 0.10.1 for the correction"}, "notes": ["Charges from +1 to −1 were calculated, in a supercell of 48 atoms whose images lie 10.7 Å apart. There, at one mean-value k-point, away from Γ, VASP relaxed eleven defect structures with PBEsol, and then, with r²SCAN, the best at each charge that the defect held. A relaxation stops, often at its first step in the second functional, once it is predicted to gain under 4 meV more in the first or 8 meV in the second, and that gain is counted. One that runs out of steps may have up to 50 meV left. The size correction (after Kumagai and Oba) uses a static permittivity of 17 to 21 by axis.", "VASP then ran HSE06 on four of the defect's structures and on the perfect cell, with the atoms held. Those are the states that were stable in r²SCAN or might become so, with any other spin that lay lowest in PBEsol but that neither of the two could hold, and the hybrid hasn't tested any other charge. The valence-band top is the perfect cell's highest level, moved by r²SCAN's step from its k-point to the true top, and the gap of 2.3 eV is HSE06's by our DFT code. The 4f electrons of Tb are held in the core, so any band edge, level or trapping that they would bring is left out.", "Where Zr has a partly filled d or f shell, its levels are less sure, since its structures and spins come from semilocal functionals, and a hybrid too can misplace such a shell.", "Only the nearest neighbours are listed, so longer bonds may be left out.", "The remaining notes are on the crystal's structure and ground state.", "Tb is calculated as trivalent, with its 4f electrons held in the core, so their moment and levels are left out. Its PAW file is pslibrary's, regenerated with an added f projector that was set by agreement with VASP.", "The gap in r²SCAN is typically 20 to 30% too narrow, by our tests."], "caution": "Some of these results are doubtful; see the notes after them.", "structure": {"cell": {"a": 4.074, "c": 19.484}, "sites": [["Li", "3a", 0, 0, 0], ["Tb", "3b", 0, 0, 0.5], ["Se", "6c", 0, 0, 0.2507]], "relaxed_in": "r²SCAN", "starting_structure": "a calculated one from the Materials Project"}, "values": {"host_band_gap_eV": 2.31, "stable_charges": [1, 0], "further_charges_may_be_stable": true, "transition_levels": [{"charges": "+1/0", "above_valence_band_eV": null, "below_conduction_band_eV": null}]}, "ground_state": {"method": "r²SCAN", "program": "our DFT code", "energy_above_hull_meV_per_atom": 0, "magnetic_order_without_4f_moments": "none"}, "notes_on_the_results": {"notes": ["As the Fermi level rises through the gap, the defect's charge goes from +1 to 0. (+1/0) isn't settled: at a charge of 0, the study in r²SCAN, with self-interaction taken out, traps its electron, and the hybrid binds it less than that study does, and by under 0.6 eV if at all, on a structure from that study. Whatever that state's energy, the charges +1 and −1 cross 2.24 eV above the valence-band top and 0.06 eV below the conduction-band bottom, so the donor level is at least that deep. It isn't known whether the defect can turn negative.", "Counting from the valence-band top, the study from r²SCAN's energies, in the same gap, has (+1/0) at 1.85 eV. That study's energy at a charge of 0 isn't plain r²SCAN's, whose self-interaction tends to spread a carrier. The trapped electron's energy is taken from its orbital, as calculated in the same structure without that carrier.", "At a charge of +1, it has 6 Se at 2.73 Å, where Tb had 6 Se at 2.87 Å.", "With self-interaction taken out, the study in r²SCAN traps an electron 0.45 eV from the conduction-band bottom, at a charge of 0. Methods can differ by half an eV or more on such a carrier, even on one structure.", "These further numbers aren't settled. A state at a charge of 0 isn't counted, since a carrier is bound less than in r²SCAN with its self-interaction taken out. If it is counted, then by HSE06's own states, at +1, 0 and −1, (+1/0) lies 0.28 eV below the conduction-band bottom.", "No starting structure put a second electron into the first one's distortion, so a state with two may lie lower than any here, which would deepen its level or add one.", "The remaining notes are on the crystal's structure and ground state.", "Learned potentials relaxed some other structures of this formula and put them higher, and DFT didn't calculate them, so one may still be lower."], "on_the_method": {"known_error": "Twenty donors' levels were 0.13 eV from measured ones on average, but the eight deeper than 0.1 eV were 0.3 off and the worst 1.2."}}, "run_times": {"this_property": ["Our DFT code, r²SCAN single point (4 atoms, 108 k-points): 7 s on 4 vCPUs (AMD EPYC).", "Our DFT code, HSE06 single point with band energies (4 atoms, 108 k-points, bands at 1 k-point): 25 s on 16 vCPUs (AMD EPYC).", "Our DFT code, r²SCAN single point with band energies (4 atoms, 196 k-points, bands at 4 k-points): 8 s on 4 vCPUs (AMD EPYC).", "Our DFT code, r²SCAN DFPT Γ-point phonons, permittivity and Born charges with their ground state (4 atoms, 108 k-points, 864-point k-mesh for the field's response in a reduced basis, 1,176-point k-mesh for the sum of the electric susceptibility): 3.1 min on 4 vCPUs (Intel Xeon 6975P-C).", "Our DFT code, r²SCAN DFPT Γ-point phonons with their ground state (4 atoms, 392 k-points): 1.7 min on 4 vCPUs (Intel Xeon 6975P-C).", "pydefect, finite-size charge corrections, 17 runs: 2 to 4 s each on 4 vCPUs, summing to 43 s.", "Its runs, timed or not, include those on the perfect crystal, and the semilocal search for the defect's structures."]}}